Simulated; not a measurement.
{"formula": "La4SbAs2Se", "space_group": "P2/m", "property": "orbital make-up of the electronic states", "method": {"name": "r²SCAN+rVV10, with Löwdin's projections of the states", "program": "our DFT code", "known_error": "In our tests on 61 crystals, our DFT code and VASP agreed within 0.05 eV on a centre and 1 point on a share nine times in ten, but another choice of orbitals often changes a share by 10 to 60% of itself, and typically moves a centre by 0.1 eV, or by 0.3 for an early metal's d and 0.7 for a metal's p."}, "notes": ["Our DFT code projects the states on free atoms' orbitals, made orthogonal by Löwdin's method, and our own script averages over energy, so counts and shares are approximate.", "A shell's centre is the mean energy of the middle 80% of its filled states, over all its element's atoms, and its marks are the means around their 10% and 90% points. Its count includes its share of the bonds, so a formally empty shell has one too.", "Energies are from the Fermi level, and states are counted down to −12 eV, or −17 for La 5d, Sb 5s, Sb 5p, As 4s, As 4p and Se 4p. A shell may have gaps between its marks, so its centre is a mean and needn't be a level. Weight in a distant band can pull a mark far out, and the centre too.", "Densities of states are of both spins, and are converged to about 5%, except beside narrow peaks and in dips. Those at the Fermi level are averaged over about 0.1 eV, so beside a steep edge they take in its tail.", "The rest of the states lies in shells that aren't named, such as most elements' outer s, or in no orbital, as between the atoms. Most metals' empty p shells aren't projected on, so their neighbours' counts and shares take in part of that weight.", "The d shell of La is wide enough to take in part of the neighbours' states, so its weight in the filled states and at the Fermi level can be too high.", "The f shell of La is empty in the free atom, so its count is mixed in from other states, and its weight in the filled states and at the Fermi level depends much on the projection.", "These states are calculated without spin–orbit coupling, which would split Sb 5p and Se 4p."], "values": {"filled_shells": {"La 5d": {"electrons_per_atom": 2.0, "centre_eV": null, "lower_mark_eV": null, "upper_mark_eV": -1.0}, "La 4f": {"electrons_per_atom": 0.2, "centre_eV": -2.09, "lower_mark_eV": -4.7, "upper_mark_eV": -0.6}, "Sb 5s": {"electrons_per_atom": 1.5, "centre_eV": -9.02, "lower_mark_eV": -9.1, "upper_mark_eV": -8.7}, "Sb 5p": {"electrons_per_atom": 3.7, "centre_eV": -2.17, "lower_mark_eV": -3.3, "upper_mark_eV": -1.5}, "As 4s": {"electrons_per_atom": 1.5, "centre_eV": -10.45, "lower_mark_eV": -10.6, "upper_mark_eV": -10.2}, "As 4p": {"electrons_per_atom": 3.8, "centre_eV": -2.47, "lower_mark_eV": -3.3, "upper_mark_eV": -1.8}, "Se 4p": {"electrons_per_atom": 4.6, "centre_eV": -3.94, "lower_mark_eV": -4.4, "upper_mark_eV": -2.8}}, "states_at_the_fermi_level_per_eV_per_atom": 0.28, "mean_states_per_eV_per_atom_in_ranges_from_the_fermi_level": {"−1.5 to 0 eV": 0.16, "−0.3 to 0 eV": 0.23, "0 to 0.3 eV": 0.39, "0 to 1.5 eV": 0.71}, "shares_at_the_fermi_level_percent": {"La 5d": 75, "La 4f": 11, "As 4p": 5, "Sb 5p": 4, "Se 4p": 2, "the rest": 3}, "states_at_the_fermi_level_per_eV_per_atom_of_its_element": {"La 5d": 0.42, "La 4f": 0.062, "Sb 5s": 0.001, "Sb 5p": 0.088, "As 4s": 0.001, "As 4p": 0.058, "Se 4p": 0.042}}, "structure": {"cell": {"a": 7.624, "b": 4.41, "c": 7.675, "beta": 109.31}, "sites": [["La", "2m", 0.2486, 0, 0.7383], ["La", "2n", 0.2577, 0.5, 0.2628], ["Sb", "1a", 0, 0, 0], ["As", "1f", 0, 0.5, 0.5], ["As", "1g", 0.5, 0, 0.5], ["Se", "1e", 0.5, 0.5, 0]], "relaxed_in": "r²SCAN+rVV10", "starting_structure": "a calculated one from the Alexandria database"}, "ground_state": {"method": "r²SCAN+rVV10", "program": "our DFT code", "energy_above_hull_meV_per_atom": 16, "magnetic_order": "none"}, "notes_on_the_results": {"notes": ["Part of La 5d lies far down, among the s bands, which pull its lower mark down to −8.1 eV, and can pull its centre too, which comes out at −2.89 eV, so neither is given as a value.", "Within 1.5 eV of the Fermi level the density of states, per eV and atom and averaged over about 0.1 eV, is highest (1.49) at the upper end of that range. Within 1.5 eV of the Fermi level it is lowest (0.024) at −0.90 eV."]}, "run_times": {"this_property": ["Our DFT code, r²SCAN+rVV10 single point with density of states (8 atoms, 200 k-points, 1,215-point k-mesh for the density of states): 39 s on 16 vCPUs (AMD EPYC)."]}}